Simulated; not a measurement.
{"material": "amorphous Sb₃₄Sn₈Se₅₈", "family": "selector and phase-change alloys", "design": {"base": "Se", "second": "Sb", "second_percent": 34, "third": "Sn", "third_percent": 8, "fourth": null, "fourth_percent": 0}, "nominal_atomic_percent": {"Sb": 34.0, "Se": 58.0, "Sn": 8.0}, "method": "One cell of this glass, which learned potentials quenched from the melt and DFT then relaxed. One cell's values scatter about the glass's. The melts were cooled under a load, which was chosen to bring six trial glasses near their measured densities. So fast a quench leaves more disorder than a real glass has, and the composition may really crystallise or unmix. VASP then calculated the cells in r²SCAN+rVV10 at one k-point, without spin. A cell counts as relaxed if no force is over 0.15 eV/Å. A learned potential proposes how the ions follow a strain or a field, and directions in which it slides are pinned. That can leave one cell's modulus a fifth too high. The moduli are Voigt's averages, an upper bound. Neighbours are counted within 0.4 Å of the sum of their covalent radii but not across four-membered rings, and their means are over the atoms. The mean bond length averages each kind of bond's median. The formation energy is from the elements' crystals and molecules, whose runs had their own cutoff and k-meshes, with no correction. The electrons' responses are plain r²SCAN's. The spectrum is of independent electrons on a finer mesh, with the empty bands raised by HSE06's shift. Tauc's line is fitted where α is 100,000 to 400,000 per cm. The index is at 1550 nm, from that spectrum alone. The index leaves out the defects' absorption, below the Tauc gap or under 0.25 eV in r²SCAN. A nearly gapless cell's index can be a fifth from the others'.", "check_against_measurements": {"summary": "Against measurements on chalcogenide films and glasses, this method's mean error, and its root-mean-square error in a change, were: density 3% low and 4% (32 cases, and 1 with no value); Young's modulus 14% low and 20% (32 cases); index 7% high and 11% (18 cases); dielectric constant κ 4% high and 24% (8 cases, and 2 with no value); Tauc gap 22% low and 29% (27 cases). Over amorphous materials of all sorts, they were 1% high and 2% for 50 bond lengths, and 1% high and 13% for 53 coordination numbers. Between like materials the Tauc gap did no better than predicting no change. There were too few cases to judge dielectric constant κ. No formation energy or thermal conductivity was compared.", "properties": {"density": {"bar": "met", "least_change_taken_as_resolved": "10%"}, "Young's modulus": {"bar": "missed, with an error in a change of 20%, against a bar of 13% and 44% for predicting no change", "least_change_taken_as_resolved": "22%"}, "refractive index": {"bar": "missed, with an error in a change of 11%, against a bar of 3.5% and 22% for predicting no change", "least_change_taken_as_resolved": "13%"}, "mean bond length": {"bar": "missed, with an error in a change of 2.7% among films, against a bar of 2% and 22% for predicting no change", "least_change_taken_as_resolved": "4%"}, "mean coordination number": {"bar": "missed, with an error in a change of 13% (15% among films), against a bar of 10% and 69% for predicting no change", "least_change_taken_as_resolved": "17%"}}, "failed": {"Tauc gap, between like materials": "an error in a change of 29%, against a bar of 9% and 24% for predicting no change"}}, "atoms_in_the_cell": {"Sb": 34, "Se": 58, "Sn": 8}, "density_g_per_cm3": 5.282, "youngs_modulus_gpa": 21.85, "mean_coordination": 2.7, "mean_bond_length_angstrom": 2.673, "formation_energy_ev_per_atom": -0.216, "refractive_index": 3.488, "tauc_gap_ev": 1.118, "bulk_modulus_gpa": 18.311, "shear_modulus_gpa": 8.397, "hse06_gap_between_levels_at_gamma_ev": 1.093, "failures": ["It gave no response to a field. The electrons didn't reach self-consistency."], "structure_from_the_learned_potential": {"cubic_cell_side_angstrom": 14.412, "positions_angstrom": {"Sb": [[9.51, 14.374, 2.968], [2.609, 14.15, 9.327], [0.938, 6.153, 2.395], [8.262, 8.338, 0.566], [13.376, 10.92, 8.196], [8.038, 0.968, 13.403], [10.164, 14.1, 10.341], [12.724, 0.819, 7.891], [7.599, 13.94, 6.431], [1.599, 13.61, 13.315], [12.104, 7.314, 7.014], [4.991, 7.711, 2.752], [9.118, 4.716, 6.612], [13.777, 10.271, 12.299], [10.918, 10.502, 1.197], [13.972, 12.481, 2.314], [5.749, 10.818, 7.162], [12.175, 3.656, 9.316], [8.503, 9.315, 10.53], [7.444, 10.927, 3.602], [4.928, 8.324, 12.439], [1.023, 2.808, 11.488], [6.433, 2.845, 3.425], [2.746, 6.079, 9.899], [6.752, 11.875, 13.037], [12.975, 2.959, 1.074], [0.633, 13.696, 5.253], [7.805, 5.042, 10.203], [1.554, 6.637, 6.456], [3.791, 13.228, 2.036], [11.238, 8.393, 10.133], [4.441, 2.332, 0.007], [9.799, 4.757, 13.616], [5.117, 2.629, 9.669]], "Se": [[5.465, 12.681, 5.377], [13.662, 7.808, 1.072], [9.458, 2.507, 4.858], [4.624, 4.135, 2.029], [1.578, 10.731, 2.915], [10.079, 0.934, 8.022], [12.966, 12.042, 14.118], [13.89, 7.516, 4.993], [12.21, 10.932, 3.401], [9.896, 2.843, 0.984], [10.158, 6.798, 5.343], [10.454, 5.393, 10.27], [11.818, 8.061, 12.628], [0.887, 1.739, 5.754], [2.883, 8.815, 5.975], [1.048, 4.117, 0.768], [9.227, 12.497, 1.088], [4.813, 1.684, 4.973], [1.944, 0.542, 1.539], [14.179, 5.001, 10.244], [6.962, 5.087, 5.007], [2.911, 5.369, 4.645], [1.314, 2.024, 9.008], [7.509, 2.824, 8.714], [5.164, 6.948, 10.247], [6.591, 3.121, 13.092], [11.903, 10.979, 10.489], [10.03, 1.747, 11.908], [7.06, 9.233, 5.575], [12.557, 4.433, 3.191], [12.625, 13.273, 6.167], [1.11, 11.968, 11.076], [11.334, 9.891, 6.975], [2.078, 12.604, 7.101], [7.769, 12.098, 8.247], [2.3, 8.352, 11.857], [7.883, 7.437, 12.186], [2.985, 7.275, 1.016], [12.789, 14.247, 10.315], [5.424, 10.588, 11.189], [2.998, 4.45, 11.903], [3.172, 0.831, 12.061], [10.347, 6.719, 0.863], [6.78, 13.988, 11.548], [5.574, 9.995, 1.716], [9.16, 11.027, 12.389], [4.781, 0.573, 8.177], [3.47, 12.009, 14.153], [7.794, 6.689, 8.175], [12.031, 0.342, 2.709], [3.928, 4.358, 8.026], [12.528, 4.394, 6.895], [0.151, 8.713, 9.009], [9.272, 9.093, 3.021], [9.468, 12.698, 5.02], [12.371, 4.318, 13.291], [5.784, 0.421, 1.221], [6.699, 6.405, 1.248]], "Sn": [[1.365, 9.467, 0.466], [2.606, 2.673, 3.703], [12.181, 2.203, 4.935], [9.737, 4.743, 3.0], [2.474, 10.004, 9.679], [0.609, 10.049, 5.444], [14.049, 6.478, 12.998], [5.352, 6.392, 6.775]]}}, "structure_relaxed_by_dft": {"cubic_cell_side_angstrom": 14.486, "positions_angstrom": {"Sb": [[9.538, 14.429, 3.013], [2.791, 14.179, 9.435], [0.987, 6.222, 2.403], [8.308, 8.384, 0.542], [13.418, 10.989, 8.255], [8.108, 0.929, 13.46], [10.288, 14.122, 10.416], [12.851, 0.879, 8.014], [7.622, 13.963, 6.486], [1.63, 13.809, 13.383], [12.084, 7.439, 7.023], [5.063, 7.727, 2.628], [9.201, 4.662, 6.596], [13.892, 10.411, 12.432], [10.981, 10.567, 1.318], [14.137, 12.509, 2.328], [5.825, 10.781, 7.193], [11.998, 3.59, 9.541], [8.51, 9.371, 10.607], [7.46, 11.061, 3.553], [4.957, 8.373, 12.487], [1.009, 2.754, 11.509], [6.569, 2.984, 3.482], [2.706, 6.159, 9.994], [6.777, 11.982, 13.124], [12.943, 2.968, 1.139], [0.685, 13.717, 5.311], [7.752, 5.127, 10.232], [1.5, 6.627, 6.451], [3.822, 13.375, 2.017], [11.255, 8.423, 10.227], [4.564, 2.352, 0.049], [9.88, 4.738, 13.695], [5.187, 2.706, 9.679]], "Se": [[5.469, 12.706, 5.492], [13.812, 7.857, 0.919], [9.455, 2.488, 4.898], [4.645, 4.152, 2.034], [1.548, 10.666, 2.861], [10.177, 0.805, 8.072], [13.135, 12.214, 14.216], [13.921, 7.55, 5.002], [12.286, 11.099, 3.49], [9.999, 2.82, 1.028], [10.207, 6.791, 5.299], [10.383, 5.415, 10.576], [11.853, 8.119, 12.712], [0.887, 1.713, 5.713], [2.858, 8.801, 6.059], [1.027, 4.063, 0.984], [9.31, 12.588, 1.094], [5.016, 1.682, 4.984], [1.992, 0.626, 1.486], [14.176, 4.836, 10.178], [6.955, 5.211, 4.975], [2.811, 5.375, 4.598], [1.355, 1.886, 9.063], [7.611, 2.902, 8.767], [5.098, 7.144, 10.186], [6.722, 3.133, 13.213], [11.942, 10.998, 10.571], [10.163, 1.684, 12.018], [7.084, 9.286, 5.458], [12.553, 4.502, 3.231], [12.75, 13.438, 6.239], [1.107, 12.064, 11.161], [11.36, 10.002, 6.972], [2.055, 12.636, 7.234], [7.837, 12.068, 8.266], [2.265, 8.382, 11.895], [7.839, 7.496, 12.28], [3.031, 7.248, 0.934], [12.926, 14.307, 10.392], [5.424, 10.664, 11.319], [2.939, 4.477, 11.952], [3.257, 0.864, 12.071], [10.397, 6.694, 0.888], [6.91, 14.053, 11.551], [5.705, 9.964, 1.503], [9.165, 11.026, 12.518], [4.847, 0.655, 8.162], [3.456, 12.155, 14.216], [7.949, 6.794, 8.239], [12.064, 0.337, 2.762], [3.996, 4.461, 8.065], [12.102, 4.408, 7.107], [0.091, 8.76, 9.006], [9.353, 9.225, 3.045], [9.443, 12.674, 5.019], [12.457, 4.34, 13.389], [5.865, 0.402, 1.236], [6.774, 6.382, 1.175]], "Sn": [[1.42, 9.47, 0.348], [2.715, 2.637, 3.719], [12.221, 2.222, 4.941], [9.754, 4.818, 2.989], [2.392, 10.089, 9.719], [0.576, 10.05, 5.436], [14.1, 6.56, 12.932], [5.47, 6.505, 6.873]]}}, "run_times": ["melt and quench on a learned NEP in LAMMPS, and an anneal on PET-MAD-S 1.6, 6 runs (100 atoms): 1,000 to 1,262 s each on 4 vCPUs (AMD EPYC).", "r²SCAN+rVV10 relaxation in VASP, 6 runs (100 atoms): 497 to 1,905 s each on 16 vCPUs (AMD EPYC, Intel Xeon).", "r²SCAN response to a field in VASP, 3 runs (100 atoms): 1,797 to 2,712 s each on 16 vCPUs (AMD EPYC, Intel Xeon).", "r²SCAN+rVV10 force constants in VASP, 3 runs (100 atoms): 366 to 639 s each on 16 vCPUs (AMD EPYC, Intel Xeon).", "r²SCAN+rVV10 elastic constants in VASP, 6 runs (100 atoms): 605 to 1,393 s each on 16 vCPUs (AMD EPYC, Intel Xeon).", "HSE06 levels in VASP, 4 runs (100 atoms): 200 to 369 s each on 16 vCPUs (AMD EPYC, Intel Xeon).", "r²SCAN optical spectrum in VASP, 4 runs (100 atoms): 417 to 941 s each on 16 vCPUs (AMD EPYC).", "r²SCAN response to a field in VASP, with no result: 3,243 s on 16 vCPUs (Intel Xeon)."]}